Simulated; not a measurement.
{"formula": "LaYFe10", "space_group": "Pmmm", "property": "electric field gradients and quadrupole couplings", "method": {"name": "r²SCAN", "program": "dft", "known_error": "In our tests on 74 crystals, none a known magnet or with a U, 83 quadrupole couplings lay typically 10% from the measured ones, but small ones can be far off, and in four salts with nearly degenerate d orbitals Fe's Mössbauer splittings were mostly 1.6 to 3 times too large."}, "notes": ["The gradients are for atoms at rest. Vzz is the tensor's principal value of largest size. A coupling is the size of eQVzz/h, for the isotope's tabulated quadrupole moment Q (Stone, IAEA, INDC(NDS)-0833, 2021). A site's number counts its element's sites in the structure's order.", "The gradients are those of the magnetic state, whose order, uneven filling of the orbitals or slight distortion can give a site a gradient or an asymmetry that the structure's symmetry forbids. Where it makes a site's atoms differ, the largest is given. An NQR line leaves out the hyperfine field of that order, which would split it.", "The remaining notes are on the crystal's structure and ground state.", "r²SCAN puts the magnetic metals Cr, Fe and Co too low in energy beside many of their compounds, so one that has been made can seem unstable, most of all where that element is among its competing phases.", "r²SCAN can give a metal moments that are too large, or that the real one lacks, and can choose the wrong order."], "caution": "Some of these results are doubtful; see the notes after them.", "structure": {"cell": {"a": 3.928, "b": 5.221, "c": 9.043}, "sites": [["La", "1a", 0, 0, 0], ["Y", "1g", 0, 0.5, 0.5], ["Fe", "1d", 0.5, 0, 0.5], ["Fe", "1f", 0.5, 0.5, 0], ["Fe", "2q", 0, 0, 0.3372], ["Fe", "2r", 0, 0.5, 0.171], ["Fe", "4v", 0.5, 0.2547, 0.2584]], "relaxed_in": "r²SCAN", "starting_structure": "a guess, made by putting other elements into a known structure and scaling its cell"}, "values": {"sites": {"La": {"Vzz_1e21_V_per_m2": 14.7, "asymmetry": 0.01, "Vzz_axis": "along a", "isotope": "139La", "quadrupole_coupling_size_MHz": 73.0, "highest_NQR_line_MHz": 15.6}, "Y": {"Vzz_1e21_V_per_m2": 7.33, "asymmetry": 0.11}, "Fe1": {"Vzz_1e21_V_per_m2": -6.63, "asymmetry": 0.81}, "Fe2": {"Vzz_1e21_V_per_m2": -7.78, "asymmetry": 0.89}, "Fe3": {"Vzz_1e21_V_per_m2": -6.74, "asymmetry": 0.07}, "Fe4": {"Vzz_1e21_V_per_m2": -6.6, "asymmetry": 0.05}, "Fe5": {"Vzz_1e21_V_per_m2": -7.39, "asymmetry": 0.83}}}, "ground_state": {"method": "r²SCAN", "program": "dft", "energy_above_hull_meV_per_atom": 74, "magnetic_order": "ferromagnetic"}, "notes_on_the_results": {"notes": ["At Y, Fe1, Fe2, Fe3, Fe4 and Fe5, a coarser mesh of k-points may change the gradient by up to a quarter, or by 0.04 × 10²¹ V/m² where it is small.", "Where the asymmetry is near 1, Vzz's sign and axis say little."]}, "run_times": {"this_property": ["r²SCAN single point with electric field gradients, 2 runs (12 atoms, spin-polarised): 41 s (504 k-points) and 64 s (990 k-points) on 16 vCPUs (AMD EPYC)."]}}